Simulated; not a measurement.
{"formula": "Mg3CdBr8", "space_group": "R-3m", "property": "orbital make-up of the electronic states", "method": {"name": "r²SCAN+rVV10, with Löwdin's projections of the states", "program": "our DFT code", "known_error": "In our tests on 61 crystals, our DFT code and VASP agreed within 0.05 eV on a centre and 1 point on a share nine times in ten, but another choice of orbitals often changes a share by 10 to 60% of itself, and typically moves a centre by 0.1 eV, or by 0.3 for an early metal's d and 0.7 for a metal's p."}, "notes": ["Our DFT code projects the states on free atoms' orbitals, made orthogonal by Löwdin's method, and our own script averages over energy, so counts and shares are approximate.", "A shell's centre is the mean energy of the middle 80% of its filled states, over all its element's atoms, and its marks are the means around their 10% and 90% points. Its count includes its share of the bonds, so a formally empty shell has one too.", "In our tests against measurement (in arXiv:1505.05245 and arXiv:2007.11150), r²SCAN put the d states of Zn and Cd 1.6 to 3.2 eV too high.", "Energies are from the valence-band top, and states are counted down to −17 eV. A shell may have gaps between its marks, so its centre is a mean and needn't be a level. Weight in a distant band can pull a mark far out, and the centre too.", "The shares of the highest filled and the lowest empty state are means over any states that are degenerate with them. Those within 0.3 eV can differ, since a flatter band nearby can outweigh that state.", "These states are calculated without spin–orbit coupling, which would split Br 4p.", "The remaining notes are on the crystal's structure and ground state.", "The gap of a halide in r²SCAN+rVV10 is typically 25 to 35% too narrow, by our tests."], "caution": "Some of these results are doubtful; see the notes after them.", "structure": {"cell": {"a": 7.743, "c": 18.864}, "sites": [["Mg", "9d", 0.5, 0, 0.5], ["Cd", "3b", 0, 0, 0.5], ["Br", "6c", 0, 0, 0.246], ["Br", "18h", 0.1618, 0.8382, 0.0859]], "relaxed_in": "r²SCAN+rVV10", "starting_structure": "a calculated one from the Alexandria database"}, "values": {"filled_shells": {"Cd 4d": {"electrons_per_atom": 10.0, "centre_eV": -6.98, "lower_mark_eV": -7.1, "upper_mark_eV": -6.8}, "Br 4p": {"electrons_per_atom": 5.7, "centre_eV": -1.53, "lower_mark_eV": -3.1, "upper_mark_eV": -0.4}}, "shares_within_0.3_eV_of_the_valence_band_top_percent": {"Br 4p": 96, "Cd 4d": 3, "the rest": 1}, "shares_within_0.3_eV_of_the_conduction_band_bottom_percent": {"Br 4p": 24, "the rest": 76}, "shares_of_the_highest_filled_state_percent": {"Br 4p": 95, "Cd 4d": 4}, "shares_of_the_lowest_empty_state_percent": {"Br 4p": 22, "the rest": 78}}, "ground_state": {"method": "r²SCAN+rVV10", "program": "our DFT code", "energy_above_hull_meV_per_atom": 5, "magnetic_order": "none"}, "notes_on_the_results": {"notes": ["The rest of the states lies in shells that aren't named, such as most elements' outer s, or in no orbital, as between the atoms. At the conduction-band bottom it is so large that the named shells are a poor description. Most metals' empty p shells aren't projected on, so their neighbours' counts and shares take in part of that weight.", "The remaining notes are on the crystal's structure and ground state.", "The crystal's relaxation began in space group C2/m with 12 atoms in the primitive cell, and ended within 0.03 Å of the higher symmetry of space group R-3m."]}, "run_times": {"this_property": ["Our DFT code, r²SCAN+rVV10 single point with density of states (12 atoms, 4×4×4 k-mesh, 9×9×9 k-mesh for the density of states): 25 s on 16 vCPUs (Intel Xeon)."]}}